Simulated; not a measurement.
{"formula": "Zr4Zn3In", "space_group": "P4/mmm", "property": "plasma frequency and Fermi velocity", "method": {"name": "r²SCAN", "program": "The DFT code and BoltzTraP2 26.3.1", "known_error": "In our tests on 28 metals, its plasma frequencies missed the measured ones by 13% in the median and were mostly too high, most of all in the magnets Fe and FeSn, at 1.7 and 2.6 times the measured."}, "notes": ["BoltzTraP2 interpolated the bands from 840 irreducible k-points. The sums over the Fermi surface are at 300 K, without spin–orbit coupling. The plasma frequency is Drude's, unscreened. All electrons are taken to have one mean free path λ, which isn't calculated. Correlations that make electrons heavier are left out."], "values": {"plasma_frequency_eV": 2.79, "rms_fermi_velocity_1e5_m_per_s": 3.57, "resistivity_times_mean_free_path_1e-16_ohm_m2": 23.7, "lowest_plasma_frequency_eV": 1.63, "highest_plasma_frequency_eV": 3.22, "resistivity_times_mean_free_path_along_best_axis_1e-16_ohm_m2": 17.6, "resistivity_times_mean_free_path_along_worst_axis_1e-16_ohm_m2": 75.4}, "structure": {"cell": {"a": 3.259, "c": 14.515}, "sites": [["Zr", "2g", 0, 0, 0.1176], ["Zr", "2g", 0, 0, 0.357], ["Zn", "1c", 0.5, 0.5, 0], ["Zn", "2h", 0.5, 0.5, 0.2352], ["In", "1d", 0.5, 0.5, 0.5]], "relaxed_in": "r²SCAN", "starting_structure": "a calculated one from the Alexandria database"}, "ground_state": {"method": "r²SCAN", "program": "dft", "energy_above_hull_meV_per_atom": 35, "magnetic_order": "none"}, "notes_on_the_results": {"notes": ["The plasma frequency is 3.22 eV in the ab plane and 1.63 along c, with a root mean square of 2.79. On their own k-mesh, these sums have 0.45 states per eV and atom at the Fermi level.", "The resistivity times λ is 17.6 × 10⁻¹⁶ Ω m² in the ab plane and 75.4 along c, with a harmonic mean of 23.7."]}, "run_times": {"this_property": ["r²SCAN single point with band energies, 2 runs (8 atoms, 288 k-points): 15 s (bands at 63 k-points) and 21 s (bands at 144 k-points) on 4 vCPUs (AMD EPYC).", "r²SCAN single point with band energies, 5 runs (8 atoms, 288 k-points): from 8 s (bands at 344 k-points) to 18 s (bands at 840 k-points) on 16 vCPUs (AMD EPYC), summing to 64 s.", "BoltzTraP2, band interpolation and Boltzmann transport, 4 runs (8 atoms, 6 bands): from 4 s (63 irreducible k-points) to 7 s (840 irreducible k-points) on 4 vCPUs (AMD EPYC), summing to 20 s.", "Together these used 21 vCPU-minutes."]}}